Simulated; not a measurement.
{"material": "amorphous Zr₀.₇Sc₀.₃O₁.₁₃N₀.₄₈ on GaN", "family": "amorphous insulators on GaN and silicon carbide", "design": {"channel": "GaN", "host": "Zr", "guest": "Sc", "share": 0.3, "nitrogen": 0.3}, "what": "one cell of amorphous Zr₀.₇Sc₀.₃O₁.₁₃N₀.₄₈", "formula": "Sc12Zr28N20O44", "method": "Quenched from the melt with the learned potential PET-MAD, which also gave the vibrations, and relaxed with its cell in r²SCAN (our DFT code). The gap with vibrations is from one snapshot, so its difference from the gap at rest is noisy. A gap is at Γ. It passes over one filled level for every 20 anions, and up to as many empty ones that are spread over fewer than ten atoms. The optical permittivity is from r²SCAN in VASP.", "check_against_measurements": {"summary": "Barriers for holes were compared with 18 photoemission values from three groups, mostly of simple oxides on GaN. A change of insulator within one group's values was 0.63 eV off, against 1.03 eV for predicting no change, but among the metal oxides alone it was hardly better than predicting no change. Barriers for electrons failed the same check (1.6 eV off, no better than no change), and oxynitrides, the interface's own dipole and the other properties are unchecked.", "properties": {"barrier for holes": {"bar": "missed, with an error in a change of 0.63 eV, where 0.5 was allowed and predicting no change gives 1.03", "least_change_taken_as_resolved": "0.65 eV"}}, "failed": {"barrier for electrons": "an error in a change of 1.63 eV, against a bar of 0.50 and 1.60 for predicting no change"}}, "caveats": ["The hybrid's gaps of these glasses can miss those of real films by about 2 eV either way. Silica's is 9.9 eV against a measured 8.9 (Afanas'ev and Stesmans, 2000), and MgO's barriers on GaN are 2.3 eV for holes and 0.1 for electrons, against a measured 1.2 and 2.8 (Supardan and colleagues, 2019)."], "caution": "Some of these results are doubtful; see the notes after them.", "quench_ps": 13.8, "partly_crystallised": false, "density_g_cm3": 4.955, "optical_permittivity_zz": 5.429, "gap_ev": {"r2scan": 2.792, "hse06": 3.609, "dielectric_dependent_pbe0": 3.834, "dielectric_dependent_pbe0_with_vibrations": 3.693}, "cations": {"Sc": {"anions_around": 5.833, "median_bond_angstrom": 2.144}, "Zr": {"anions_around": 6.071, "median_bond_angstrom": 2.152}}, "largest_force_left_ev_angstrom": 0.051, "structure_from_learned_potential": {"lattice_angstrom": [[11.101, 0.0, 0.0], [0.0, 11.101, 0.0], [0.0, 0.0, 11.101]], "sites_fractional": [["O", 0.9086, 0.3753, 0.0158], ["Sc", 0.8577, 0.1373, 0.9821], ["Zr", 0.2754, 0.2411, 0.1864], ["Sc", 0.842, 0.3018, 0.1749], ["O", 0.0142, 0.1011, 0.9048], ["O", 0.6784, 0.515, 0.5705], ["O", 0.7145, 0.4351, 0.2126], ["Sc", 0.9521, 0.2103, 0.4169], ["Sc", 0.9626, 0.7577, 0.0837], ["Zr", 0.7394, 0.8259, 0.846], ["O", 0.6043, 0.2976, 0.662], ["N", 0.2274, 0.044, 0.1604], ["Zr", 0.8652, 0.9761, 0.5815], ["Zr", 0.3804, 0.4746, 0.8816], ["O", 0.4743, 0.5676, 0.0272], ["O", 0.3907, 0.8649, 0.6655], ["O", 0.7048, 0.008, 0.4553], ["O", 0.5317, 0.0981, 0.5852], ["Zr", 0.4317, 0.0031, 0.2485], ["O", 0.5975, 0.7471, 0.1828], ["Zr", 0.057, 0.0212, 0.2406], ["Sc", 0.8981, 0.7344, 0.3482], ["O", 0.2281, 0.0263, 0.8155], ["O", 0.932, 0.0194, 0.3979], ["N", 0.0717, 0.305, 0.7606], ["Zr", 0.6387, 0.4575, 0.7408], ["O", 0.9055, 0.6219, 0.1968], ["Zr", 0.2036, 0.7213, 0.3213], ["O", 0.3497, 0.3419, 0.5707], ["Zr", 0.8487, 0.5458, 0.9039], ["N", 0.0863, 0.839, 0.9738], ["O", 0.8167, 0.4069, 0.7779], ["Zr", 0.7262, 0.4565, 0.3994], ["N", 0.3434, 0.7354, 0.1954], ["O", 0.6911, 0.2203, 0.0354], ["N", 0.7586, 0.65, 0.7655], ["N", 0.0939, 0.8304, 0.2275], ["Zr", 0.396, 0.9279, 0.8427], ["O", 0.0481, 0.0019, 0.6261], ["O", 0.5504, 0.7283, 0.5389], ["N", 0.8492, 0.1812, 0.5862], ["Zr", 0.1637, 0.2077, 0.8752], ["Zr", 0.0905, 0.4474, 0.3679], ["O", 0.6076, 0.0456, 0.1958], ["Zr", 0.0686, 0.4539, 0.0758], ["N", 0.2383, 0.5195, 0.9931], ["Sc", 0.4197, 0.4333, 0.4243], ["O", 0.8808, 0.9232, 0.769], ["O", 0.1544, 0.2838, 0.0404], ["Sc", 0.5467, 0.9243, 0.544], ["O", 0.3562, 0.6123, 0.4676], ["N", 0.4574, 0.8871, 0.3832], ["Zr", 0.7747, 0.0234, 0.2739], ["N", 0.4297, 0.95, 0.0612], ["O", 0.6973, 0.8748, 0.6519], ["N", 0.3228, 0.7751, 0.9294], ["O", 0.3792, 0.1575, 0.3254], ["N", 0.0016, 0.3592, 0.2462], ["N", 0.8959, 0.78, 0.5354], ["Zr", 0.3428, 0.5155, 0.1588], ["N", 0.2691, 0.3782, 0.3238], ["N", 0.7252, 0.646, 0.3684], ["O", 0.5855, 0.3412, 0.4274], ["O", 0.8884, 0.4067, 0.4674], ["O", 0.0379, 0.5238, 0.6432], ["Zr", 0.7285, 0.6197, 0.1612], ["Zr", 0.67, 0.1945, 0.514], ["Zr", 0.483, 0.7549, 0.036], ["Zr", 0.5111, 0.7099, 0.3508], ["N", 0.0112, 0.602, 0.9651], ["O", 0.7982, 0.729, 0.0009], ["Sc", 0.3934, 0.6733, 0.6374], ["Zr", 0.5849, 0.0491, 0.001], ["O", 0.0529, 0.6294, 0.4101], ["Sc", 0.4436, 0.2131, 0.6982], ["O", 0.295, 0.1026, 0.5915], ["Sc", 0.5872, 0.374, 0.0522], ["O", 0.1219, 0.1472, 0.3549], ["N", 0.9057, 0.1096, 0.1592], ["O", 0.4895, 0.5345, 0.2849], ["Sc", 0.2563, 0.2169, 0.4599], ["Zr", 0.0517, 0.6965, 0.5886], ["O", 0.4821, 0.098, 0.8512], ["Zr", 0.2394, 0.8715, 0.0857], ["N", 0.137, 0.7909, 0.7263], ["O", 0.5406, 0.3747, 0.8773], ["O", 0.0989, 0.3204, 0.515], ["O", 0.4919, 0.5696, 0.7482], ["O", 0.184, 0.8101, 0.4866], ["O", 0.7021, 0.5179, 0.0035], ["Zr", 0.2171, 0.9416, 0.6071], ["O", 0.2659, 0.5635, 0.7451], ["O", 0.7535, 0.994, 0.9604], ["O", 0.7777, 0.217, 0.3428], ["Zr", 0.168, 0.6734, 0.8821], ["Zr", 0.9326, 0.3479, 0.6503], ["Sc", 0.1972, 0.4057, 0.6704], ["N", 0.4065, 0.3377, 0.1027], ["N", 0.5654, 0.8559, 0.8943], ["O", 0.3111, 0.3138, 0.8053], ["Zr", 0.0523, 0.937, 0.8238], ["O", 0.8425, 0.8603, 0.2268], ["O", 0.1618, 0.5595, 0.2211], ["Zr", 0.7295, 0.6971, 0.5849]]}, "structure_after_r2scan": {"lattice_angstrom": [[11.216, 0.014, -0.008], [0.014, 10.884, 0.127], [-0.008, 0.127, 11.197]], "sites_fractional": [["O", 0.9086, 0.368, 0.0166], ["Sc", 0.8552, 0.1498, 0.9802], ["Zr", 0.2768, 0.2405, 0.187], ["Sc", 0.8424, 0.3028, 0.1792], ["O", 0.0117, 0.1032, 0.9079], ["O", 0.7064, 0.5021, 0.578], ["O", 0.7145, 0.4373, 0.2162], ["Sc", 0.9537, 0.2098, 0.4241], ["Sc", 0.9646, 0.7576, 0.081], ["Zr", 0.7375, 0.8297, 0.8444], ["O", 0.6007, 0.292, 0.6671], ["N", 0.2245, 0.0466, 0.1597], ["Zr", 0.8641, 0.9742, 0.5817], ["Zr", 0.3821, 0.4724, 0.8812], ["O", 0.4704, 0.5678, 0.0257], ["O", 0.3907, 0.8628, 0.6642], ["O", 0.7031, 0.0091, 0.4568], ["O", 0.5285, 0.0966, 0.582], ["Zr", 0.4335, 0.9996, 0.2453], ["O", 0.5932, 0.7471, 0.1819], ["Zr", 0.0549, 0.0259, 0.2399], ["Sc", 0.8965, 0.7348, 0.3483], ["O", 0.2265, 0.0288, 0.8186], ["O", 0.9273, 0.0169, 0.3964], ["N", 0.0729, 0.3038, 0.7593], ["Zr", 0.6414, 0.4488, 0.7457], ["O", 0.9065, 0.6217, 0.2001], ["Zr", 0.1991, 0.7247, 0.3183], ["O", 0.3496, 0.3412, 0.568], ["Zr", 0.8468, 0.5437, 0.9079], ["N", 0.089, 0.8372, 0.9699], ["O", 0.8192, 0.3987, 0.7864], ["Zr", 0.7351, 0.4528, 0.401], ["N", 0.3383, 0.7393, 0.1954], ["O", 0.6862, 0.2242, 0.0381], ["N", 0.7576, 0.6479, 0.7697], ["N", 0.0879, 0.8334, 0.2231], ["Zr", 0.3957, 0.9297, 0.8385], ["O", 0.047, 0.0031, 0.6239], ["O", 0.5548, 0.7216, 0.5408], ["N", 0.8476, 0.1821, 0.5885], ["Zr", 0.1638, 0.2074, 0.8792], ["Zr", 0.0881, 0.4471, 0.365], ["O", 0.6059, 0.0454, 0.1934], ["Zr", 0.0683, 0.4521, 0.0746], ["N", 0.2374, 0.5188, 0.9916], ["Sc", 0.4195, 0.4308, 0.4196], ["O", 0.8822, 0.9213, 0.7673], ["O", 0.1549, 0.284, 0.0427], ["Sc", 0.5475, 0.9217, 0.5436], ["O", 0.3633, 0.6098, 0.4657], ["N", 0.4645, 0.884, 0.3825], ["Zr", 0.771, 0.0235, 0.2754], ["N", 0.4276, 0.9542, 0.0563], ["O", 0.6987, 0.874, 0.6526], ["N", 0.3231, 0.7767, 0.929], ["O", 0.3772, 0.1512, 0.3258], ["N", 0.0024, 0.3555, 0.2454], ["N", 0.8941, 0.7775, 0.5347], ["Zr", 0.3395, 0.5193, 0.1566], ["N", 0.2684, 0.3779, 0.3207], ["N", 0.7228, 0.644, 0.3698], ["O", 0.5882, 0.3459, 0.4325], ["O", 0.9023, 0.4085, 0.4636], ["O", 0.0402, 0.5246, 0.6453], ["Zr", 0.7305, 0.6264, 0.163], ["Zr", 0.6692, 0.1943, 0.5178], ["Zr", 0.4835, 0.7581, 0.0335], ["Zr", 0.515, 0.7052, 0.3531], ["N", 0.0097, 0.6012, 0.9646], ["O", 0.8014, 0.735, 0.0011], ["Sc", 0.3968, 0.6691, 0.634], ["Zr", 0.584, 0.0563, 0.9961], ["O", 0.0539, 0.6312, 0.4105], ["Sc", 0.437, 0.2104, 0.6915], ["O", 0.296, 0.1026, 0.5956], ["Sc", 0.5845, 0.3797, 0.0618], ["O", 0.1215, 0.1386, 0.3639], ["N", 0.9, 0.1091, 0.1582], ["O", 0.4849, 0.5332, 0.2787], ["Sc", 0.2552, 0.2151, 0.4583], ["Zr", 0.0522, 0.6986, 0.5868], ["O", 0.4801, 0.1017, 0.8481], ["Zr", 0.2396, 0.8754, 0.081], ["N", 0.1363, 0.7929, 0.724], ["O", 0.5434, 0.3778, 0.8858], ["O", 0.1044, 0.3203, 0.5151], ["O", 0.4951, 0.5613, 0.7413], ["O", 0.1859, 0.8119, 0.4839], ["O", 0.7026, 0.5233, 0.0103], ["Zr", 0.2143, 0.9401, 0.6066], ["O", 0.2693, 0.5647, 0.7439], ["O", 0.7499, 0.0061, 0.9464], ["O", 0.7809, 0.2238, 0.3476], ["Zr", 0.1688, 0.6734, 0.8807], ["Zr", 0.933, 0.3534, 0.6533], ["Sc", 0.1995, 0.4043, 0.6682], ["N", 0.405, 0.3378, 0.1026], ["N", 0.5641, 0.8563, 0.8933], ["O", 0.3106, 0.3125, 0.8048], ["Zr", 0.05, 0.9418, 0.8225], ["O", 0.8295, 0.8565, 0.2296], ["O", 0.1585, 0.5615, 0.2175], ["Zr", 0.7316, 0.6918, 0.5885]]}, "notes_on_the_results": {"known_limit": "Against 12 measured cases on GaN and SiC, ten of this method's conduction edges were within about 0.8 eV, as often high as low. MgO's was about 3 eV too low, and that of an oxide of Al and Ti 1.5 eV too high. So a change in the barrier for electrons between insulators was no better than predicting none. "}, "run_times": ["r²SCAN and HSE06 on the channel's crystal in our DFT code (4 atoms): 11 s on 16 vCPUs (Intel Xeon).", "melt, quench and vibrations of the glass with PET-MAD, 6 runs (104 atoms): 1,438 to 1,556 s each on 4 vCPUs (AMD EPYC).", "r²SCAN relaxation of the glass in our DFT code, 6 runs (104 atoms): 113 to 595 s each on 16 vCPUs (AMD EPYC, Intel Xeon).", "levels of the glass in our DFT code, once with HSE06 and twice with dielectric-dependent PBE0, 6 runs (104 atoms): 227 to 418 s each on 16 vCPUs (AMD EPYC, Intel Xeon).", "melt and quench of the insulator on the channel with PET-MAD, 10 runs (288 atoms): 774 to 1,894 s each on 16 vCPUs (AMD EPYC).", "r²SCAN relaxation of the stack in our DFT code, 10 runs (378 atoms): 366 to 869 s each on 16 vCPUs (AMD EPYC, Intel Xeon)."]}